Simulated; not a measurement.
{"material": "amorphous SiO₂/largely crystalline HfO₂ with an oxide layer of 75% Zr and 25% Gd", "family": "dipole layers between amorphous silica and largely crystalline hafnia", "design": {"dopant": "Gd", "codopant": "Zr", "share": 75}, "added_cations_1e14_per_cm2": {"Gd": 1.81, "Zr": 5.44}, "method": "Learned potentials made this structure. NEP89 quenched the two films, and PET-MAD relaxed them, and then, with every mass set to 25 u, melted the middle of the stack at 5000 K, held it at 3200 K for 4.5 ps, cooled it to 1400 K in 9 ps and then to 100 K, and relaxed it. r²SCAN in VASP at 420 eV (PAW, Γ point, dipole correction) then relaxed it for up to 12 steps, towards 0.12 eV/Å. Atoms tagged 0 stayed where the potentials put them, and those tagged 2 moved as one body. A threshold shift is the vacuum step of a blank, which is the same stack with a layer of HfO₂, less this stack's. The learned potential is poor for open 4f shells, so it melted Y in place of Gd, and only the DFT relaxation tells the two apart. There Gd is trivalent, with its 4f electrons held in the core, so their levels are left out of the gap. Our DFT code has no PAW file of Eu, Gd or Yb with 4f in the core, so VASP calculated these cells. The undoped ones are our DFT code's.", "check_against_measurements": "This method missed its check: for six elements, differences between mean shifts were 0.32 V off, where 0.25 was allowed and predicting no change gives 0.44. That supports a large change's direction, and not its size. The other quantities are unchecked. Measured with Gd alone, in other stacks: about −0.35 V from a cap of unknown dose, though +0.11 V without the gate's silicon overlayer (Caraveo-Frescas et al., Applied Physics Letters, 2012). No measured shift was compared for Zr.", "limits": "There is no silicon channel, gate metal or fixed charge, and the layer was put at the interface by hand. The potentials have no explicit long-range electrostatics. PET-MAD's energies favour large dipoles more than r²SCAN's do, so it probably exaggerates differences between layers. The slab's free faces can set its gap. The melt's height is fixed by an assumed volume for each oxide, which the added thickness mostly repeats.", "note": "This is one small glass. Its step scatters from glass to glass by 0.6 to 1.2 V, depending on the layer, so only the mean of many is a prediction. A state's shares are of its weight inside VASP's PAW spheres, and another division would give other shares.", "zero_of_the_shifts": "The blank only adds HfO₂ to HfO₂, which should shift nothing, yet its vacuum step lies 0.26 ± 0.05 V from that of the stack with no layer, for an unknown cause. So the zero of these shifts is unsure by about that much, and those from the blank were mostly more negative than the measured ones. This layer's mean shift is negative from the blank and positive from the stack with no layer, so the calculation doesn't show which way it moves a threshold.", "threshold_shift_of_all_cells_V": {"mean": -0.094, "standard_error": 0.072, "cells": 128, "mean_from_the_stack_with_no_layer": 0.171}, "r2SCAN": {"vacuum_step_hafnia_less_silica_eV": -0.378, "slab_gap_eV": 3.63, "highest_filled_state_shares": {"O": 0.94, "Si": 0.0, "Hf": 0.06, "Zr": 0.0, "Gd": 0.0}, "lowest_empty_state_shares": {"O": 0.1, "Si": 0.0, "Hf": 0.26, "Zr": 0.63, "Gd": 0.01}, "threshold_shift_V": -0.725, "largest_force_left_eV_per_angstrom": 0.434, "dopants": {"Gd": {"effective_coordination_number": 4.92, "oxygen_bond_angstrom": 2.276, "share_of_its_oxygens_on_Si": 0.5, "share_of_its_oxygens_on_Hf": 0.4}, "Zr": {"effective_coordination_number": 5.51, "oxygen_bond_angstrom": 2.099, "share_of_its_oxygens_on_Si": 0.22, "share_of_its_oxygens_on_Hf": 0.7}}, "Si_O_Si_bridges": 43, "oxygens_on_one_Si": 10, "O_O_bonds": 0}, "structure_from_the_learned_potentials": {"cell_angstrom": [10.5, 10.5, 29.0], "elements": "O Si O Si O O Si Si O Si O Si O O O O Si O O O O Si Si O O O Si O O O O O Si O O O O Si O O O O Si O O Si Si Si O O O Si O O Si O O O O O O Si Si O O O O O Si Si Si Si O O O O O Hf O Hf O Hf O O O O Hf O O O Hf O O O Hf Hf O O O O O Hf O O O Hf O O O O O Hf Hf Hf Hf Hf Hf O O Hf O O O O Hf Hf O Hf O O Hf O Hf O O O O Hf Hf Hf O O O O O Zr O O O O O Gd Zr Zr Zr O O O O O O Zr O Gd Zr O O", "tags": "11000111100000111010100001100110101010001001010000001100100111111111110012121112111122121221121111122122122212211212212221221212222211112212121111111111111111111111111", "positions_angstrom": [[3.432, 9.198, 16.168], [6.468, 3.603, 10.664], [5.775, 4.204, 5.42], [0.482, 7.724, 6.063], [7.397, 4.171, 7.43], [2.893, 3.41, 9.728], [5.459, 10.395, 10.563], [8.787, 3.939, 12.383], [1.03, 5.522, 12.326], [7.151, 4.893, 5.983], [1.87, 5.605, 8.299], [2.647, 4.184, 8.309], [4.549, 8.046, 6.321], [10.038, 4.964, 7.295], [6.916, 2.562, 9.52], [6.752, 5.024, 10.008], [6.42, 6.549, 9.656], [0.224, 9.252, 5.519], [7.654, 7.601, 9.516], [6.677, 8.81, 7.434], [4.593, 1.172, 9.946], [1.114, 0.074, 5.972], [10.056, 5.0, 5.664], [2.691, 8.866, 8.224], [0.391, 0.531, 7.34], [3.72, 5.426, 11.974], [3.776, 2.397, 10.598], [0.072, 7.45, 7.639], [1.223, 1.496, 5.19], [10.374, 6.044, 9.867], [0.416, 0.57, 12.063], [8.544, 4.627, 5.159], [3.034, 8.881, 9.762], [0.797, 4.043, 5.183], [2.876, 1.771, 11.831], [3.434, 2.932, 5.475], [6.872, 10.172, 9.78], [5.918, 7.465, 6.952], [4.088, 4.281, 7.574], [10.306, 6.548, 5.181], [2.879, 7.403, 10.409], [8.363, 1.619, 7.525], [0.286, 5.98, 8.319], [10.292, 7.814, 11.957], [2.669, 10.062, 6.025], [7.608, 4.444, 15.055], [9.507, 0.617, 8.147], [7.537, 9.067, 8.78], [5.611, 6.534, 8.245], [2.092, 7.518, 6.011], [8.942, 9.605, 8.252], [4.738, 3.371, 6.377], [8.382, 0.666, 11.984], [9.818, 1.141, 9.676], [7.131, 2.637, 7.914], [1.788, 3.089, 7.437], [5.816, 0.017, 17.451], [5.706, 2.26, 7.148], [6.842, 6.506, 6.015], [9.158, 9.417, 14.442], [5.511, 10.391, 12.2], [9.636, 1.319, 11.279], [4.052, 6.893, 11.435], [5.555, 7.017, 10.918], [4.985, 3.24, 11.319], [4.593, 9.174, 9.968], [3.864, 7.764, 12.784], [2.18, 10.071, 10.45], [2.015, 0.366, 11.842], [10.35, 6.245, 11.496], [1.808, 2.898, 5.799], [3.081, 8.616, 6.659], [0.064, 6.602, 18.782], [2.029, 9.143, 23.837], [3.076, 1.02, 18.092], [5.529, 9.141, 23.833], [5.786, 8.129, 19.278], [9.12, 6.182, 17.167], [1.401, 7.446, 14.266], [3.78, 2.744, 23.399], [2.256, 5.778, 20.211], [5.983, 8.59, 17.166], [10.155, 4.423, 17.485], [8.697, 3.853, 13.973], [3.782, 4.213, 22.008], [7.282, 4.212, 22.017], [3.905, 2.823, 18.753], [2.038, 6.7, 23.781], [2.072, 5.616, 16.661], [0.279, 4.216, 22.02], [7.279, 2.739, 23.403], [8.477, 0.752, 16.56], [5.415, 2.945, 19.904], [9.029, 6.699, 23.788], [4.052, 6.692, 19.397], [1.424, 5.053, 18.544], [4.88, 6.815, 17.349], [6.374, 1.58, 14.715], [1.761, 10.086, 20.245], [2.033, 3.892, 23.829], [7.284, 1.487, 21.817], [1.994, 7.651, 16.382], [3.788, 6.741, 21.823], [0.272, 1.49, 21.822], [3.686, 4.852, 18.351], [5.532, 5.33, 22.305], [0.277, 9.462, 22.023], [7.282, 6.74, 21.826], [7.536, 2.592, 18.438], [3.778, 9.461, 22.016], [9.028, 3.891, 23.837], [7.115, 4.062, 19.687], [2.581, 5.853, 13.55], [3.781, 7.992, 23.41], [0.498, 8.313, 19.833], [0.279, 7.995, 23.416], [9.03, 5.332, 22.313], [1.88, 3.094, 19.186], [5.531, 1.448, 23.769], [7.28, 7.992, 23.413], [3.778, 1.486, 21.817], [9.037, 8.403, 20.104], [7.282, 9.459, 22.018], [5.531, 6.697, 23.782], [1.139, 1.089, 19.092], [0.278, 2.744, 23.407], [7.968, 8.253, 17.314], [5.53, 0.075, 22.3], [0.282, 6.742, 21.831], [9.028, 9.143, 23.841], [2.028, 0.079, 22.306], [5.527, 3.889, 23.83], [7.516, 7.143, 19.82], [2.476, 7.716, 18.452], [7.467, 5.732, 18.275], [8.652, 5.293, 20.307], [2.028, 1.452, 23.774], [9.028, 0.079, 22.306], [2.457, 0.543, 16.232], [2.033, 5.332, 22.307], [4.793, 3.018, 16.893], [9.026, 1.448, 23.78], [3.657, 6.858, 15.114], [5.716, 5.592, 20.179], [10.402, 7.579, 16.419], [4.22, 5.181, 16.261], [3.267, 4.235, 14.569], [7.278, 3.439, 12.02], [2.303, 9.884, 13.083], [0.771, 1.546, 16.949], [0.213, 9.689, 18.302], [4.756, 2.749, 13.842], [6.516, 1.733, 16.762], [4.131, 9.146, 14.225], [9.601, 9.525, 16.572], [9.803, 2.906, 11.658], [8.973, 5.46, 11.901], [7.864, 3.381, 16.238], [3.653, 0.95, 14.725], [9.848, 1.841, 19.188], [5.948, 9.013, 14.978], [0.366, 8.938, 13.507], [1.019, 9.713, 15.6], [7.318, 10.439, 13.658], [9.445, 2.487, 17.396], [8.171, 5.894, 15.459], [5.978, 4.488, 14.793]]}, "structure_after_r2SCAN": {"cell_angstrom": [10.5, 10.5, 29.0], "elements": "O Si O Si O O Si Si O Si O Si O O O O Si O O O O Si Si O O O Si O O O O O Si O O O O Si O O O O Si O O Si Si Si O O O Si O O Si O O O O O O Si Si O O O O O Si Si Si Si O O O O O Hf O Hf O Hf O O O O Hf O O O Hf O O O Hf Hf O O O O O Hf O O O Hf O O O O O Hf Hf Hf Hf Hf Hf O O Hf O O O O Hf Hf O Hf O O Hf O Hf O O O O Hf Hf Hf O O O O O Zr O O O O O Gd Zr Zr Zr O O O O O O Zr O Gd Zr O O", "tags": "11000111100000111010100001100110101010001001010000001100100111111111110012121112111122121221121111122122122212211212212221221212222211112212121111111111111111111111111", "positions_angstrom": [[3.185, 9.703, 15.995], [6.486, 3.611, 10.625], [5.775, 4.204, 5.42], [0.482, 7.724, 6.063], [7.397, 4.171, 7.43], [2.899, 3.426, 9.712], [5.448, 10.371, 10.515], [8.782, 4.056, 12.347], [0.975, 5.766, 12.371], [7.151, 4.893, 5.983], [1.87, 5.605, 8.299], [2.647, 4.184, 8.309], [4.549, 8.046, 6.321], [10.038, 4.964, 7.295], [6.944, 2.546, 9.513], [6.798, 5.01, 9.934], [6.397, 6.536, 9.673], [0.224, 9.252, 5.519], [7.604, 7.62, 9.558], [6.677, 8.81, 7.434], [4.585, 1.141, 9.869], [1.114, 0.074, 5.972], [10.056, 5.0, 5.664], [2.691, 8.866, 8.224], [0.391, 0.531, 7.34], [3.662, 5.354, 12.196], [3.792, 2.378, 10.53], [0.072, 7.45, 7.639], [1.223, 1.496, 5.19], [10.397, 6.141, 9.867], [0.426, 0.599, 12.017], [8.544, 4.627, 5.159], [3.071, 8.767, 9.761], [0.797, 4.043, 5.183], [2.841, 1.763, 11.697], [3.434, 2.932, 5.475], [6.872, 10.195, 9.742], [5.918, 7.465, 6.952], [4.088, 4.281, 7.574], [10.306, 6.548, 5.181], [2.941, 7.238, 10.3], [8.363, 1.619, 7.525], [0.286, 5.98, 8.319], [10.18, 7.99, 11.963], [2.669, 10.062, 6.025], [7.595, 4.859, 14.976], [9.507, 0.617, 8.147], [7.537, 9.067, 8.78], [5.611, 6.534, 8.245], [2.092, 7.518, 6.011], [8.942, 9.605, 8.252], [4.738, 3.371, 6.377], [8.374, 0.776, 11.985], [9.827, 1.181, 9.666], [7.131, 2.637, 7.914], [1.788, 3.089, 7.437], [5.693, 0.508, 17.391], [5.706, 2.26, 7.148], [6.842, 6.506, 6.015], [8.941, 9.662, 14.451], [5.472, 10.4, 12.137], [9.636, 1.394, 11.27], [3.992, 6.743, 11.458], [5.508, 6.856, 10.972], [4.99, 3.261, 11.222], [4.633, 9.1, 9.938], [3.663, 7.761, 12.673], [2.217, 9.899, 10.544], [2.04, 0.357, 11.831], [10.29, 6.431, 11.489], [1.808, 2.898, 5.799], [3.081, 8.616, 6.659], [0.069, 7.123, 18.669], [2.001, 9.823, 23.74], [2.973, 1.597, 17.906], [5.501, 9.821, 23.736], [5.709, 8.675, 19.248], [9.066, 6.634, 17.14], [1.287, 7.792, 14.332], [3.752, 3.424, 23.302], [2.16, 6.381, 20.145], [5.914, 9.085, 17.191], [10.076, 4.878, 17.511], [8.658, 4.116, 13.936], [3.754, 4.893, 21.911], [7.253, 4.892, 21.92], [3.815, 3.328, 18.757], [2.01, 7.38, 23.684], [1.996, 6.184, 16.711], [0.25, 4.896, 21.923], [7.25, 3.419, 23.306], [8.323, 1.21, 16.487], [5.345, 3.558, 19.851], [9.0, 7.379, 23.691], [3.992, 7.245, 19.387], [1.341, 5.518, 18.535], [4.802, 7.331, 17.348], [6.135, 2.006, 14.687], [1.719, 10.64, 20.162], [2.005, 4.572, 23.732], [7.255, 2.167, 21.72], [1.805, 8.19, 16.501], [3.759, 7.422, 21.725], [0.243, 2.17, 21.725], [3.572, 5.345, 18.39], [5.504, 6.011, 22.208], [0.248, 10.142, 21.926], [7.254, 7.42, 21.729], [7.453, 3.118, 18.416], [3.75, 10.142, 21.919], [8.999, 4.571, 23.74], [7.051, 4.625, 19.63], [2.42, 6.214, 13.661], [3.752, 8.673, 23.312], [0.492, 8.806, 19.787], [0.251, 8.675, 23.319], [9.001, 6.012, 22.215], [1.78, 3.567, 19.154], [5.502, 2.128, 23.672], [7.251, 8.672, 23.316], [3.75, 2.167, 21.72], [9.038, 8.94, 19.978], [7.253, 10.139, 21.921], [5.502, 7.378, 23.685], [1.082, 1.554, 18.953], [0.249, 3.424, 23.31], [7.878, 8.698, 17.364], [5.502, 0.755, 22.202], [0.253, 7.422, 21.734], [8.999, 9.823, 23.744], [1.999, 0.759, 22.208], [5.498, 4.57, 23.732], [7.486, 7.715, 19.712], [2.477, 8.316, 18.456], [7.383, 6.209, 18.18], [8.604, 5.943, 20.205], [1.999, 2.132, 23.676], [8.999, 0.759, 22.209], [2.267, 1.074, 16.061], [2.004, 6.012, 22.21], [4.784, 3.609, 16.961], [8.997, 2.129, 23.683], [3.601, 7.31, 15.122], [5.679, 6.182, 20.104], [10.267, 8.076, 16.361], [4.177, 5.646, 16.363], [3.161, 4.761, 14.775], [7.283, 3.505, 11.992], [2.348, 10.059, 13.18], [0.598, 2.008, 16.853], [0.323, 10.081, 18.123], [4.588, 3.379, 13.757], [6.387, 2.234, 16.709], [4.019, 9.116, 14.217], [9.489, 10.028, 16.521], [9.814, 2.99, 11.665], [8.94, 5.563, 11.814], [7.767, 3.819, 16.188], [3.212, 1.935, 14.687], [9.732, 2.131, 19.115], [5.817, 9.326, 15.022], [0.161, 9.223, 13.533], [0.765, 10.256, 15.388], [7.134, 10.791, 13.699], [9.316, 2.942, 17.38], [8.296, 6.259, 15.364], [5.974, 5.004, 14.719]]}, "run_times": ["melt and quench of 2 cells with the learned potential PET-MAD, 64 runs (167 atoms): 2,199 to 8,080 s each on 4 vCPUs (AMD EPYC, Intel Xeon).", "r²SCAN relaxation in VASP, 128 runs (167 atoms): 835 to 5,429 s each on 16 vCPUs (AMD EPYC, Intel Xeon).", "HSE06 single point in VASP, 4 runs (167 atoms): 1,705 to 3,071 s each on 16 vCPUs (AMD EPYC, Intel Xeon)."]}